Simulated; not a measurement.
{"formula": "MgTiIrIn", "space_group": "F-43m", "property": "band gap under pressure", "method": {"name": "r²SCAN, from cells of slightly less and more volume with the shape and atoms relaxed, at 0 K", "program": "dft", "known_error": "In our tests of r²SCAN on nine mostly stiff crystals without moments, the gap's dE/d ln V was on average 1.0 eV from the measured one and its dE/dP 7 meV per GPa, though a soft crystal's error per GPa can be many times that."}, "notes": ["The slopes leave out spin–orbit coupling, which can change them.", "The remaining notes are on the crystal's structure and ground state.", "In an intermetallic compound, boride, carbide or silicide of a transition metal, the gap in r²SCAN can be too wide as well as too narrow."], "structure": {"cell": {"a": 6.423}, "sites": [["Mg", "4a", 0, 0, 0], ["Ti", "4c", 0.25, 0.25, 0.25], ["Ir", "4b", 0.5, 0.5, 0.5], ["In", "4d", 0.75, 0.75, 0.75]], "relaxed_in": "r²SCAN", "starting_structure": "a calculated one from the Open Quantum Materials Database"}, "values": {"gap_slope_with_pressure_meV_per_GPa": 15.0, "gap_slope_with_log_volume_eV": -2.19, "least_direct_gap_slope_with_log_volume_eV": -1.98, "hydrostatic_bulk_modulus_GPa": 147}, "ground_state": {"method": "r²SCAN", "program": "dft", "energy_above_hull_meV_per_atom": 65, "band_gap_eV": 0.99, "band_gap_with_spin_orbit_eV": 0.92, "magnetic_order": "none"}, "notes_on_the_results": {"notes": ["With 2% less and more volume (steps of 0.02 in ln V), and the shape and atoms relaxed, the pressure changes by +3.07 and −2.80 GPa, which is a bulk modulus of 147 GPa.", "The r²SCAN gap changes by +44 meV when squeezed and by −44 meV when stretched, so dE/d ln V is −2.19 eV and dE/dP is 15.0 meV per GPa.", "The least direct gap changes by +40 meV when squeezed and by −39 meV when stretched, so its dE/d ln V is −1.98 eV and its dE/dP is 13.5 meV per GPa."]}, "run_times": {"this_property": ["r²SCAN relaxation in a fixed cell, 3 runs (4 atoms, 8×8×8 k-mesh, 1 step): 8 s each on 4 vCPUs (Intel Xeon), summing to 24 s.", "r²SCAN single point with band energies, 3 runs (4 atoms, bands at 32 k-points): from 7 s (5×5×5 k-mesh) to 8 s (7×7×7 k-mesh) on 4 vCPUs (Intel Xeon), summing to 23 s.", "Together these used 3.1 vCPU-minutes."]}}